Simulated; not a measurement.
{"formula": "Ba3ZnNp2O9", "space_group": "P-3m1", "property": "relaxed structure and formation energy", "method": {"name": "r²SCAN", "program": "dft", "known_error": "On compounds of Pa to Cm in our tests, with or without rVV10, it missed over 50 measured formation enthalpies by 0.07 to 0.08 eV per atom and 147 volumes by 2.2% on average."}, "notes": ["A learned potential took the relaxation's first steps, and DFT finished it. No distortion of lower symmetry was looked for, except any that an order of spins or orbitals brings, so the crystal may be unstable against one.", "The values with spin–orbit coupling rest on a further run, with no atom moved and the spins started along c. All the others leave it out. With Pa to Cm we haven't tested the coupling's effect on the formation energy against measurement, and it can differ much between functionals and between programs.", "The hull is built from a list of measured and predicted phases of these elements, in the same method. Most of those were relaxed by a learned potential and then loosely by DFT, which in a few left the potential's cell as it was.", "In our tests the cohesive energies of Th to Cm missed by up to 1 eV per atom.", "A label such as Ba1 counts that element's sites, in the structure's order.", "The formation energy is relative to bcc Ba, hcp Zn, α-Np and O₂ molecules.", "Our list of phases has no other structure of this formula, so none was compared.", "A partly filled 5f shell has several states in r²SCAN, and a calculation can end in one that is up to 0.1 eV per atom above the lowest, with another gap and another ranking of the magnetic orders.", "The moments on neptunium are the spins alone, without the orbital moment, which opposes the spin and is usually as large or larger. The real moments on neptunium, and their order, may be quite different, or they may vanish.", "Neptunium has no stable isotope, so this crystal is radioactive.", "Its gap is called direct or indirect in the zone of the magnetic cell, which is twice as large as the crystal's primitive cell and folds its bands. r²SCAN puts the filled 5f levels of neptunium too high and the empty ones too low, so the real gap may be much wider than r²SCAN's, as it was by 1.5 to 2 eV in our tests of three dioxides.", "With spin–orbit coupling a gap in r²SCAN is usually too narrow, so it needn't be nearer the real one than the gap without.", "r²SCAN can choose the wrong magnetic order, or give one to a crystal that really has none."], "caution": "Some of these results are doubtful; see the notes after them.", "structure": {"cell": {"a": 6.014, "c": 7.414}, "sites": [["Ba", "1a", 0, 0, 0], ["Ba", "2d", "1/3", "2/3", 0.3477], ["Zn", "1b", 0, 0, 0.5], ["Np", "2d", "1/3", "2/3", 0.8228], ["O", "3e", 0.5, 0, 0], ["O", "6i", 0.1672, 0.8328, 0.6663]], "relaxed_in": "r²SCAN", "before_relaxation": {"source": "a calculated one from the Alexandria database", "space_group": "P-3m1", "cell": {"a": 6.058, "c": 7.492}, "sites": [["Ba", "1a", 0, 0, 0], ["Ba", "2d", "1/3", "2/3", 0.3496], ["Zn", "1b", 0, 0, 0.5], ["Np", "2d", "1/3", "2/3", 0.8258], ["O", "3e", 0.5, 0, 0], ["O", "6i", 0.1685, 0.8315, 0.6681]]}}, "values": {"formation_energy_eV_per_atom": -3.069, "energy_above_hull_meV_per_atom": 37, "cohesive_energy_eV_per_atom": 5.86, "band_gap_eV": 0.69, "gap_is_direct": false, "least_direct_gap_eV": 0.74, "density_g_per_cm3": 7.83, "volume_Å3_per_atom": 15.48, "magnetic_order": "antiferromagnetic", "kind_of_order_is_decided_in_this_method": true, "net_moment_μB_per_formula_unit": 0.0, "formation_energy_with_spin_orbit_eV_per_atom": -3.092, "band_gap_with_spin_orbit_eV": 0.5, "dimensions_of_bonding": 3, "is_polar": false, "nearest_neighbours_Å": {"Np–O": 2.08, "Zn–O": 2.13, "Ba–O": 2.93}, "neighbours": {"Ba1": "12 O (6 at 3.01 and 6 at 3.03 Å) [BaO₁₂ cuboctahedron]", "Ba2": "12 O (3 at 2.93, 6 at 3.01 and 3 at 3.11 Å) [BaO₁₂ cuboctahedron]", "Zn": "6 O at 2.13 Å [ZnO₆ octahedron]", "Np": "6 O (3 at 2.08 and 3 at 2.18 Å) [NpO₆ octahedron]", "O1": "2 Np at 2.18 Å (180° apart) and 4 Ba (2 at 3.01 and 2 at 3.11 Å)", "O2": "1 Np at 2.08 Å, 1 Zn at 2.13 Å and 4 Ba (1 at 2.93, 2 at 3.01 and 1 at 3.03 Å)"}, "shortest_distances_of_other_pairs_Å": {"Ba–Np": 3.52, "Ba–Zn": 3.65}, "lowest_mixture_of_other_formulas": [{"formula": "Ba2ZnNpO6", "space_group": "Fm-3m", "share_of_atoms": 0.667, "formation_energy_eV_per_atom": -2.942, "structure_is_by_analogy": true}, {"formula": "BaNpO3", "space_group": "Pnma", "share_of_atoms": 0.333, "formation_energy_eV_per_atom": -3.433, "structure_is_by_analogy": true}], "energy_above_that_mixture_meV_per_atom": 37}, "notes_on_the_results": {"notes": ["Through its 12 O, Ba1 shares faces with 6 Ba, 2 Zn and 6 Np, and corners with 12 Ba. Through its 12 O, Ba2 shares faces with 6 Ba, 3 Zn and 5 Np, and corners with 12 Ba. Through its 6 O, Zn shares faces with 8 Ba, and corners with 6 Np. Through its 6 O, Np shares faces with 8 Ba, and corners with 3 Zn and 3 Np (Np–O–Np 180°).", "In its magnetic order, a distortion strains the crystal by up to 0.6% and shifts atoms by up to 0.02 Å, which is averaged out in the structure that is given.", "Spin–orbit coupling changes the gap by at most a third, and on average narrows the direct gaps by under a third of the least one, so the bands are taken not to be inverted by it."]}, "run_times": {"relaxation_and_ground_state": ["The learned potential PET-OMat, first guess at the structure, which DFT may not use (15 atoms): 10 s on 4 vCPUs (AMD EPYC).", "r²SCAN single point, 5 runs (15 atoms): from 43 s (144 k-points, light settings) to 2.5 min (144 k-points, spin-polarised, light settings) on 4 vCPUs (Intel Xeon), summing to 6.4 min.", "r²SCAN single point, 28 runs (spin-polarised): from 16 s (15 atoms, 288 k-points, light settings) to 6.0 min (60 atoms, 60 k-points, light settings) on 16 vCPUs (Intel Xeon), summing to 47 min.", "r²SCAN single point, 2 runs (60 atoms, spin-polarised, light settings): 8.0 min (72 k-points) and 9.8 min (60 k-points) on 32 vCPUs (Intel Xeon).", "r²SCAN relaxation, 4 runs (spin-polarised): from 2.1 min (15 atoms, 240 k-points, 7 steps) to 5.0 min (30 atoms, 45 k-points, 10 steps) on 16 vCPUs (Intel Xeon), summing to 15 min.", "r²SCAN single point with band energies, 3 runs (30 atoms, spin-polarised): from 64 s (36 k-points, bands at 10 k-points) to 4.3 min (80 k-points, bands at 110 k-points) on 16 vCPUs (Intel Xeon), summing to 7.8 min.", "r²SCAN+SOC single point with band energies, 2 runs (30 atoms, 36 k-points): 15 min (bands at 10 k-points) and 45 min (with a search for the band edges over many further k-points) on 16 vCPUs (Intel Xeon).", "Together these used 44 vCPU-hours."]}}